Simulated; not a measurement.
{"title": "HBr splitting its H–Br bond, from starts over ZrBr₂ and O, on bare monoclinic ZrO₂(001) (after 2 HBr)", "sort": "a cation's further halogenation", "process": "chemical etching, by neutral molecules or atoms in a vacuum, with no ions, light or solvent", "equation": "*ZrBr₂ + HBr(g) → *ZrBr₂–Br + H (on 1 O), where Br101 is shared with Zr85", "notation": "A star marks an atom that is bound to the rest of the solid, a dot a dangling bond, and (g) one molecule or atom in the gas. A cation is written with every halogen that touches it, shared ones included, and without its other anions, so that isn't its valence.", "surface": "bare monoclinic ZrO₂(001). The surface had already been through *Zr + *O + HBr(g) → *Zr–Br + *O–H. Then came *ZrBr + *O + HBr(g) → *ZrBr–Br + *O–H. Each earlier step gave the lowest such product that a search found, whatever its barrier.", "molecules": ["HBr, hydrogen bromide"], "series": [{"series": "A molecule parts over two of the surface's atoms (the etchant: HBr; the proton's relay: none; the earlier steps: 2 × HBr on one cation; the atoms to which its halves are drawn: a cation and O)", "what_changes": "the surface and its site", "here": "bare monoclinic ZrO₂(001); Zr and O"}, {"series": "A molecule parts over two of the surface's atoms (the etchant: HBr; the proton's relay: none; the surface: bare monoclinic ZrO₂(001); the atoms to which its halves are drawn: Zr and O; the earlier steps' gas: HBr)", "what_changes": "the number of earlier steps on that atom", "here": "2"}, {"series": "A molecule parts over two of the surface's atoms (the etchant: HX; the proton's relay: none; the surface: bare monoclinic ZrO₂(001); the earlier steps: 2 × HX on one Zr; the atoms to which its halves are drawn: Zr and O)", "what_changes": "the halogen X", "here": "Br"}], "method": {"slab": "The slab was cut from the bulk crystal, with 4 trilayers, of which the lowest is held. Its back is bare and relaxed. For this record DFT relaxed all but the 24 held atoms of the slab's 100 (Zr₃₂H₂O₆₄Br₂), in a periodic cell of 10.26 by 10.46 Å at 90° (1.07 nm²) that is 27.5 Å high. The cell's sides and the held atoms' places were set beforehand, with our DFT code, another plane-wave PAW code.", "dft": "Plane-wave PAW DFT in VASP 6.6.1, with a cutoff of 500 eV, the Γ point alone, Gaussian smearing of 0.01 eV and a dipole correction. Each gas is one molecule in a box, at the same cutoff. The PAW datasets are VASP's Br_GW, H_GW, O_GW_new and Zr_sv_GW, whose projectors are applied in real space on slabs. Structures were converged on r²SCAN+rVV10's own forces, to 0.03 eV/Å unless a doubt says otherwise, by our optimiser, in which a learned potential only chooses the next point. A few later relaxations took BFGS steps instead. Each energy is then a single point from a fresh start, with its total moment held at a whole number. Where a closed shell on a slab had orbitals that polarise easily, or a narrow gap, a start with opposed moments was tried too, and a triplet if that won, if the gap was narrow or, in r²SCAN+rVV10, if one atom had filled and empty levels close together. A molecule with a small gap was tried at other total moments. Other methods began from r²SCAN+rVV10's moments, and on a slab kept an open shell's total. The lowest state is given, and that search can miss a lower one. The values in HSE06-D3(BJ), rev-vdW-DF2 and RPBE are such single points on r²SCAN+rVV10's structures, and not those methods' own minima or saddles. RPBE has no dispersion term, so can put a state that dispersion binds, as it does a large adsorbed molecule, far too high. Short launches in RPBE start each run, seed its spins, and print the charges of r²SCAN+rVV10's orbitals, which they then hold still. Their energies and forces, of which VASP can warn, aren't used. HSE06's exact exchange is on VASP's coarser grid (PRECFOCK = Fast), which by an estimate puts about 1% of such cases off by 0.02 to 0.05 eV, or over 10% of a small value.", "search": "Paths were searched with the potential PET-MAD (PET-MAD-S 1.6, learned from r²SCAN without spin), with D3(BJ) added. From 5 choices of reacting atoms it relaxed 95 poses with the bonds half made, tried to climb from 18 of them to saddles, and drove the bonds from 26 other starts, and found 2 paths, repeats included. The choices were of these sorts: over two bonded atoms; over two atoms that aren't bonded. One of the lowest paths was then tried in DFT. Each saddle has a negative curvature in DFT, and was followed down on both sides. A lower path, or another reaction altogether, may exist. Any barrier between the gas and the path's start wasn't searched for in DFT. Beside those counts, a second search from 34 new starts, with another learned potential, offered DFT no further path. DFT also relaxed another form of the surface before the step, which was built from another halogen's case.", "zero_point_terms": "They are harmonic, from the vibrations of 7 atoms at and around the reacting bonds, with all the others held. DFT's are from central differences of 0.03 Å, which soften the turning of an X–H, so that a free H₂'s or HF's reads up to about 200i cm⁻¹. "}, "known_errors": ["This sort of step hasn't been checked against measurements. Where 17 saddles from the same search were set against experiments, mostly for small molecules on silicon and metals, r²SCAN+rVV10's energy from the gas was off by 0.38 eV on average (70% of their mean size), and too low in 16. These checks, and any counts of repeated searches, are from calculations in our DFT code, another code. The quickest 26 of 28 steps that were searched afresh in both codes had the same sort of outcome, though in one a search found only a part of the path. Their r²SCAN+rVV10 barriers and other energies differed by a mean 0.018 eV (under 2%), and by at most 0.05 eV but for two reaction energies (0.13 and 0.28 eV), whose searches probably found different products. The other 2 weren't compared.", "In a random 44 steps with a whole barrier, a harder search from another seed moved that by a mean 0.04 eV (3%), and lowered no highest saddle by over 0.05 eV, but in two it found only a barrier 0.3 or 0.5 eV (5 or 48%) higher. Of eight with a partial or stray path, it lowered one by 1.05 eV (75% of those barriers' mean). Of 11 with no barrier, it gave a saddle in one. ", "Energies are electronic ones, extrapolated to no smearing, with no zero-point, thermal or entropy terms and no spin–orbit coupling. They hold for this slab and coverage, and the slab's size wasn't varied for this case.", "A surface that earlier steps prepared may not be in its lowest form. "], "doubts": ["Some of these results are doubtful; see the notes after them."], "reacting_bonds": {"mechanism_searched": "The molecule's Br goes to Zr. Its H is drawn towards O, but may end elsewhere.", "site_and_mechanism": "over two atoms that aren't bonded", "bonds_to_form": ["Zr81–Br101"], "bonds_to_break": ["Br101–H102"], "pairs_that_the_search_drew_together": ["O77–H102"]}, "outcome": "Two saddles were found on the path. The reacting atom loses a halogen on the way, so the path doesn't end in the named product. On its path the gas has already split at other atoms by intermediate 1, at +0.04 eV in r²SCAN+rVV10, and the way on to the named cation is uphill.", "values": [{"quantity": "barrier, on a path to another product", "definition": "The energy of saddle 2 less that of the path's start. It's the path's largest rise from a minimum to a later saddle.", "eV": {"r²SCAN+rVV10": 1.1, "HSE06-D3(BJ)": 1.09, "rev-vdW-DF2": 1.12, "RPBE": 1.02}}, {"quantity": "saddle's energy from the gas, on a path to another product", "definition": "The energy of saddle 2 less that of the reactants apart. It's negative where the saddle lies below the gas's level.", "eV": {"r²SCAN+rVV10": 0.6, "HSE06-D3(BJ)": 0.55, "rev-vdW-DF2": 0.7, "RPBE": 1.19}}, {"quantity": "reverse barrier, on a path to another product", "definition": "The energy of saddle 1 less that of intermediate 1. It's the largest such rise on the way back from the path's end.", "eV": {"r²SCAN+rVV10": 0.32, "HSE06-D3(BJ)": 0.36, "rev-vdW-DF2": 0.26, "RPBE": 0.35}}, {"quantity": "largest rise, on a path to another product", "definition": "Each method's own largest rise from one state to a later one, between the reactants and the products, among the states that it calculated. In r²SCAN+rVV10 it's from the path's start to saddle 2.", "eV": {"r²SCAN+rVV10": 1.1, "HSE06-D3(BJ)": 1.09, "rev-vdW-DF2": 1.12, "RPBE": 1.19}}, {"quantity": "adsorption energy", "definition": "The energy of the path's start less that of the reactants apart. It's negative where the gas binds, before it reacts. Only places near the reacting sites were searched.", "eV": {"r²SCAN+rVV10": -0.49, "HSE06-D3(BJ)": -0.54, "rev-vdW-DF2": -0.42, "RPBE": 0.17}}, {"quantity": "reaction energy, with further reactions"}, {"quantity": "reaction energy to the lowest product found"}, {"quantity": "reaction energy, from a lower form of the surface"}], "states": {"about": "All of these are r²SCAN+rVV10's, unless a key names another method. An atom's number is its place in the cell, and a bonded neighbour is any atom within about 1.3 times the sum of the covalent radii, which at a saddle can be a mere contact. Energies count from the surface before the step, with any arriving gas far away. An imaginary wavenumber is from DFT's curvature along a direction that the optimiser's model gave, so its size is roughly a lower limit. Stiff vibrations are the harmonic ones above 1300 cm⁻¹, of the atoms around the reacting bonds alone. A slab's gap and edges are those of the whole thin slab at its k-points, surface states and underside included, so they aren't the material's own. Where a molecule has no bound empty level, its LUMO is a state of its box. The dipole is the whole cell's, and is positive where its positive end is on top. Bader's charges are from VASP's smooth valence density, in basins that critic2 found, and in tests lay up to 0.23 e from those of our DFT code (about 6% of Si's, and 10% of H's). ", "in_order": [{"state": "the surface before the step", "is": "a minimum", "bonded_neighbours_Å": {"O77": "Zr85 2.00, Zr83 2.08, Zr61 2.26", "Zr81": "O79 2.03, O65 2.11, O73 2.12, O69 2.19, O89 2.23, Br97 2.77, Br99 2.93"}, "bader_charges_e": {"O77": -1.33, "Zr81": 2.59}, "gap_eV": {"r²SCAN+rVV10": 3.21, "HSE06-D3(BJ)": 4.12}, "band_edges_from_the_vacuum_eV": {"r²SCAN+rVV10": {"highest_filled": -6.92, "lowest_empty": -3.71}, "HSE06-D3(BJ)": {"highest_filled": -7.47, "lowest_empty": -3.36}}, "dipole_e_Å": -0.2}, {"state": "the arriving gas", "is": "a molecule of HBr", "lengths_Å": {"Br101–H102": 1.42}, "stiff_vibrations_per_cm": [2650], "bonded_neighbours_Å": {"Br101": "H102 1.42", "H102": "Br101 1.42"}, "bader_charges_e": {"Br101": -0.13, "H102": 0.13}, "homo_lumo_gap_eV": {"r²SCAN+rVV10": 6.77, "HSE06-D3(BJ)": 7.31}}, {"state": "the path's start", "is": "a minimum", "energy_eV": -0.49, "lengths_Å": {"Zr81–Br101": 4.79, "Br101–H102": 1.5, "O77–H102": 3.36}, "stiff_vibrations_per_cm": [1824], "bonded_neighbours_Å": {"O77": "Zr85 2.01, Zr83 2.07, Zr61 2.23", "Zr81": "O79 2.02, O65 2.10, O73 2.10, O69 2.17, O89 2.23, Br99 2.88, Br97 2.95", "Br101": "H102 1.50, Zr85 3.04", "H102": "Br101 1.50"}, "bader_charges_e": {"O77": -1.33, "Zr81": 2.6, "Br101": -0.29, "H102": 0.24, "sum over the atoms from the gas": -0.05}, "gap_eV": {"r²SCAN+rVV10": 3.32, "HSE06-D3(BJ)": 4.25}, "dipole_e_Å": -0.14, "other_bonds_since_the_reactants": "Zr85–Br101 formed"}, {"state": "saddle 1", "is": "a saddle", "energy_eV": 0.36, "lengths_Å": {"Zr81–Br101": 4.51, "Br101–H102": 1.63, "O77–H102": 1.35}, "angles_deg": {"H102–Br101–Zr81": 48}, "imaginary_wavenumber_per_cm": 685, "bonded_neighbours_Å": {"O77": "Zr85 2.10, Zr83 2.13, Zr61 2.37", "Zr81": "O79 2.04, O65 2.11, O73 2.12, O69 2.19, O89 2.24, Br97 2.80, Br99 2.88", "Br101": "H102 1.63, Zr85 2.90", "H102": "Br101 1.63, Zr85 2.29"}, "bader_charges_e": {"O77": -1.31, "Zr81": 2.59, "Br101": -0.42, "H102": 0.35, "sum over the atoms from the gas": -0.06}, "gap_eV": {"r²SCAN+rVV10": 3.21, "HSE06-D3(BJ)": 4.11}, "dipole_e_Å": -0.29, "other_bonds_since_the_reactants": "Zr85–Br101 and Zr85–H102 formed"}, {"state": "intermediate 1", "is": "a minimum", "energy_eV": 0.04, "lengths_Å": {"Zr81–Br101": 4.71, "Br101–H102": 2.54, "O77–H102": 0.99}, "stiff_vibrations_per_cm": [3348], "bonded_neighbours_Å": {"O77": "H102 0.99, Zr83 2.20, Zr85 2.22, Zr61 2.39", "Zr81": "O79 2.04, O65 2.11, O73 2.15, O69 2.15, O89 2.23, Br97 2.75, Br99 2.89", "Br101": "Zr85 2.62", "H102": "O77 0.99"}, "bader_charges_e": {"O77": -1.36, "Zr81": 2.58, "Br101": -0.62, "H102": 0.62, "sum over the atoms from the gas": 0.0}, "gap_eV": {"r²SCAN+rVV10": 2.92, "HSE06-D3(BJ)": 3.77}, "dipole_e_Å": -0.41, "other_bonds_since_the_reactants": "Zr85–Br101 formed"}, {"state": "saddle 2", "is": "a saddle", "energy_eV": 0.6, "lengths_Å": {"Zr81–Br101": 3.01, "Br101–H102": 1.95, "O77–H102": 1.02}, "angles_deg": {"H102–Br101–Zr81": 75}, "stiff_vibrations_per_cm": [2807], "bonded_neighbours_Å": {"O77": "H102 1.02, Zr83 2.16, Zr85 2.17, Zr61 2.28", "Zr81": "O79 2.01, O73 2.11, O65 2.14, O69 2.19, O89 2.23, Br99 2.83, Br101 3.01", "Br101": "Zr85 2.88, Zr81 3.01", "H102": "O77 1.02"}, "bader_charges_e": {"O77": -1.36, "Zr81": 2.6, "Br101": -0.62, "H102": 0.59, "sum over the atoms from the gas": -0.03}, "gap_eV": {"r²SCAN+rVV10": 2.39, "HSE06-D3(BJ)": 3.25}, "dipole_e_Å": -0.53, "other_bonds_since_the_reactants": "Zr85–Br101 formed, and Zr81–Br97 parted"}, {"state": "the path's end", "is": "a minimum", "energy_eV": 0.6, "lengths_Å": {"Zr81–Br101": 2.98, "Br101–H102": 1.95, "O77–H102": 1.02}, "stiff_vibrations_per_cm": [2811], "bonded_neighbours_Å": {"O77": "H102 1.02, Zr83 2.16, Zr85 2.17, Zr61 2.29", "Zr81": "O79 2.01, O73 2.11, O65 2.13, O69 2.19, O89 2.23, Br99 2.85, Br101 2.98", "Br101": "Zr85 2.91, Zr81 2.98", "H102": "O77 1.02"}, "bader_charges_e": {"O77": -1.36, "Zr81": 2.6, "Br101": -0.62, "H102": 0.59, "sum over the atoms from the gas": -0.03}, "gap_eV": {"r²SCAN+rVV10": 2.38, "HSE06-D3(BJ)": 3.23}, "dipole_e_Å": -0.53, "other_bonds_since_the_reactants": "Zr85–Br101 formed, and Zr81–Br97 parted"}]}, "structures": {"about": "Positions in Å of the reacting groups and the atoms that hold them, with the vacuum along +z. The minima and saddles are r²SCAN+rVV10's. The slab is periodic in its plane, so two bonded atoms may be printed a cell apart.", "the path's start": "Zr61 4.34 2.36 12.53; O65 0.72 3.78 13.19; O69 2.73 1.34 13.50; O73 3.18 3.89 13.92; O77 5.22 1.45 14.37; O79 0.15 1.50 14.19; Zr81 1.64 2.73 14.76; Zr83 6.74 2.77 14.85; Zr85 4.63 -0.37 15.01; O89 0.25 4.10 15.84; Br97 3.02 3.86 17.11; Br99 0.77 1.39 17.15; Br101 5.08 1.07 17.65; H102 4.22 2.28 17.47", "saddle 1": "Zr61 4.31 2.38 12.54; O65 0.72 3.79 13.20; O69 2.74 1.34 13.50; O73 3.19 3.88 13.89; O77 5.16 1.50 14.57; O79 0.16 1.50 14.19; Zr81 1.65 2.74 14.79; Zr83 6.81 2.81 14.85; Zr85 4.63 -0.47 15.05; O89 0.16 4.03 15.84; Br97 2.95 3.87 16.99; Br99 0.78 1.34 17.15; Br101 4.93 1.15 17.44; H102 4.92 1.64 15.89", "saddle 2": "Zr61 4.33 2.40 12.49; O65 0.83 3.67 13.16; O69 2.81 1.29 13.49; O73 3.26 3.83 14.10; O77 5.27 1.48 14.36; O79 0.19 1.44 14.16; Zr81 1.68 2.62 14.82; Zr83 6.93 2.80 14.79; Zr85 4.49 -0.42 15.09; O89 0.60 4.30 15.79; Br97 4.07 5.14 17.86; Br99 0.54 1.54 17.16; Br101 3.80 1.81 16.79; H102 4.73 1.94 15.08", "the path's end": "Zr61 4.33 2.40 12.49; O65 0.84 3.67 13.16; O69 2.81 1.28 13.50; O73 3.26 3.84 14.10; O77 5.27 1.48 14.36; O79 0.20 1.43 14.16; Zr81 1.68 2.62 14.81; Zr83 6.94 2.78 14.77; Zr85 4.48 -0.41 15.09; O89 0.52 4.24 15.81; Br97 4.24 5.25 17.88; Br99 0.54 1.51 17.18; Br101 3.78 1.85 16.78; H102 4.73 1.95 15.08"}, "notes_on_the_results": {"doubts": ["By the path's end, Zr81–Br97 parted too. The search didn't ask for that, and the energies include it.", "One of the potential's lowest adsorbed complexes reacted as DFT relaxed it, by this step or another, so there may be a way with no barrier.", "At saddle 2 none of the step's own bonds is clearly forming or breaking: each is either well beyond a bond's length or little changed by the unstable mode, in which Br97 moves most. So it's either a very loose saddle or that of another motion on the way, such as a group's turning. Values that rest on it are this path's, and a better path may lie lower."]}, "run_times": ["search for the lowest product with the learned potential PET-MAD and D3(BJ), 3 runs (98 to 102 atoms): 296 to 551 s each on 16 vCPUs (AMD EPYC, Intel Xeon).", "r²SCAN+rVV10 relaxation in VASP, with the learned potential PET-MAD choosing the steps, 11 runs (96 to 102 atoms): 264 to 1,836 s each on 32 vCPUs (AMD EPYC, Intel Xeon).", "r²SCAN+rVV10 single point in VASP, after a rough start in RPBE, 18 runs (96 to 102 atoms): 193 to 597 s each on 32 vCPUs (AMD EPYC, Intel Xeon).", "r²SCAN+rVV10 relaxation of a molecule in VASP, with the learned potential PET-MAD choosing the steps (2 atoms): 61 s on 8 vCPUs (AMD EPYC).", "r²SCAN+rVV10 single point of a molecule in VASP, after a rough start in RPBE (2 atoms): 95 s on 8 vCPUs (AMD EPYC).", "relaxations with the learned potential PET-MAD and D3(BJ) (100 atoms): 295 s on 8 vCPUs (AMD EPYC).", "search for the step's paths with the learned potential PET-MAD and D3(BJ) (102 atoms): 5,788 s on 16 vCPUs (AMD EPYC).", "starts for a second search with the learned potential PET-MAD and D3(BJ) (102 atoms): 405 s on 8 vCPUs (AMD EPYC).", "searches for saddles and their ends with a learned potential, and not DFT (102 atoms): 41 s on one shared H100.", "r²SCAN+rVV10 search for saddles and their ends in VASP, with the learned potential PET-MAD choosing the steps, 3 runs (102 atoms): 4,403 to 7,504 s each on 32 vCPUs (AMD EPYC, Intel Xeon).", "r²SCAN+rVV10 relaxation in VASP, by BFGS steps, 2 runs (100 to 102 atoms): 967 to 1,302 s each on 32 vCPUs (AMD EPYC, Intel Xeon).", "rev-vdW-DF2 single point in VASP, after a rough start in RPBE, 8 runs (100 to 102 atoms): 180 to 281 s each on 16 vCPUs (AMD EPYC, Intel Xeon).", "RPBE single point in VASP, after a rough start in RPBE, 8 runs (100 to 102 atoms): 161 to 253 s each on 16 vCPUs (AMD EPYC).", "HSE06-D3(BJ) single point in VASP, after a rough start in RPBE, 8 runs (100 to 102 atoms): 505 to 801 s each on 32 vCPUs (AMD EPYC).", "rev-vdW-DF2 single point of a molecule in VASP, after a rough start in RPBE (2 atoms): 32 s on 8 vCPUs (AMD EPYC).", "RPBE single point of a molecule in VASP, after a rough start in RPBE (2 atoms): 15 s on 8 vCPUs (AMD EPYC).", "HSE06-D3(BJ) single point of a molecule in VASP, after a rough start in RPBE (2 atoms): 23 s on 8 vCPUs (AMD EPYC).", "r²SCAN+rVV10 force constants by finite differences in VASP, 6 runs (100 to 102 atoms): 2,294 to 4,017 s each on 32 vCPUs (AMD EPYC, Intel Xeon).", "r²SCAN+rVV10 force constants by finite differences in VASP (2 atoms): 238 s on 8 vCPUs (AMD EPYC)."]}